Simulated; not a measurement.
{"formula": "Ba2Ag3In4Sn", "space_group": "P-4m2", "property": "plasma frequency and Fermi velocity", "method": {"name": "r²SCAN", "program": "The DFT code and BoltzTraP2 26.3.1", "known_error": "In our tests on 28 metals, its plasma frequencies missed the measured ones by 13% in the median and were mostly too high, most of all in the magnets Fe and FeSn, at 1.7 and 2.6 times the measured."}, "notes": ["BoltzTraP2 interpolated the bands from 495 irreducible k-points. The sums over the Fermi surface are at 300 K, without spin–orbit coupling. The plasma frequency is Drude's, unscreened. All electrons are taken to have one mean free path λ, which isn't calculated. Correlations that make electrons heavier are left out."], "values": {"plasma_frequency_eV": 4.25, "rms_fermi_velocity_1e5_m_per_s": 6.4, "resistivity_times_mean_free_path_1e-16_ohm_m2": 18.1, "lowest_plasma_frequency_eV": 2.97, "highest_plasma_frequency_eV": 4.76, "resistivity_times_mean_free_path_along_best_axis_1e-16_ohm_m2": 14.5, "resistivity_times_mean_free_path_along_worst_axis_1e-16_ohm_m2": 36.1}, "structure": {"cell": {"a": 4.776, "c": 12.102}, "sites": [["Ba", "2g", 0, 0.5, 0.254], ["Ag", "1a", 0, 0, 0], ["Ag", "2g", 0, 0.5, 0.6295], ["In", "1c", 0.5, 0.5, 0.5], ["In", "1d", 0, 0, 0.5], ["In", "2g", 0, 0.5, 0.8596], ["Sn", "1b", 0.5, 0.5, 0]], "relaxed_in": "r²SCAN", "starting_structure": "a calculated one from the Alexandria database"}, "ground_state": {"method": "r²SCAN", "program": "dft", "energy_above_hull_meV_per_atom": 40, "magnetic_order": "none"}, "notes_on_the_results": {"notes": ["The plasma frequency is 4.76 eV in the ab plane and 2.97 along c, with a root mean square of 4.25. On their own k-mesh, these sums have 0.47 states per eV and atom at the Fermi level.", "The resistivity times λ is 14.5 × 10⁻¹⁶ Ω m² in the ab plane and 36.1 along c, with a harmonic mean of 18.1."]}, "run_times": {"this_property": ["r²SCAN single point with band energies (10 atoms, 192 k-points, bands at 40 k-points): 30 s on 4 vCPUs (AMD EPYC).", "r²SCAN single point with band energies, 6 runs (10 atoms, 192 k-points): from 14 s (bands at 90 k-points) to 44 s (bands at 320 k-points) on 16 vCPUs (AMD EPYC), summing to 3.3 min.", "BoltzTraP2, band interpolation and Boltzmann transport, 4 runs (10 atoms, 6 bands): from 5 s (40 irreducible k-points) to 8 s (495 irreducible k-points) on 4 vCPUs (AMD EPYC), summing to 27 s.", "Together these used 56 vCPU-minutes."]}}